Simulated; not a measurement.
{"formula": "Ni5GeP2", "space_group": "Immm", "property": "electric field gradients and quadrupole couplings", "method": {"name": "r²SCAN", "program": "our DFT code", "known_error": "In our tests on 74 crystals, 83 quadrupole couplings of various elements lay typically 10% from the measured ones, and within 25% four times in five, though small ones can be far off."}, "notes": ["The gradients are for atoms at rest. Vzz is the tensor's principal value of largest size. A coupling is the size of eQVzz/h, for the isotope's tabulated quadrupole moment Q (Stone, IAEA, INDC(NDS)-0833, 2021). A site's number counts its element's sites in the structure's order."], "caution": "Some of these results are doubtful; see the notes after them.", "values": {"sites": {"Ni1": {"Vzz_1e21_V_per_m2": -6.14, "asymmetry": 0.28, "isotope": "61Ni", "quadrupole_coupling_size_MHz": 24.0, "highest_NQR_line_MHz": 12.2}, "Ni2": {"Vzz_1e21_V_per_m2": -2.32, "asymmetry": 0.46, "isotope": "61Ni", "quadrupole_coupling_size_MHz": 9.08, "highest_NQR_line_MHz": 4.7}, "Ge": {"Vzz_1e21_V_per_m2": 4.57, "asymmetry": 0.48, "Vzz_axis": "along c", "isotope": "73Ge", "quadrupole_coupling_size_MHz": 21.7, "highest_NQR_line_MHz": 3.55}, "P": {"Vzz_1e21_V_per_m2": -3.88, "asymmetry": 0.29}}}, "structure": {"cell": {"a": 3.474, "b": 5.047, "c": 10.778}, "sites": [["Ni", "2a", 0, 0, 0], ["Ni", "8l", 0, 0.2515, 0.3701], ["Ge", "2d", 0.5, 0, 0.5], ["P", "4i", 0, 0, 0.2052]], "relaxed_in": "r²SCAN", "starting_structure": "a calculated one from the Alexandria database"}, "ground_state": {"method": "r²SCAN", "program": "our DFT code", "energy_above_hull_meV_per_atom": 68, "magnetic_order": "none"}, "notes_on_the_results": {"notes": ["By Löwdin's projections, Ge's p orbital along the axis of Vzz holds 0.96 electrons, and the two across it 1.07 each on average. These counts move charge from anions to cations, so they compare only between sites with like neighbours, and to about 0.03 electron. In our tests an imbalance of under 0.2 electron followed the gradient poorly.", "The gradient at Ni1 and Ni2 is less sure than the known error says. In our repeats of gradients over 0.3 × 10²¹ V/m² that passed our other checks, our DFT code's and VASP's sizes differed by over a quarter at 17 of 48 sites of Ni and 12 of 44 of Ir, against 4% of all others.", "At Ni1, Ni2 and P, a coarser mesh of k-points may change the gradient by up to a quarter, or by 0.04 × 10²¹ V/m² where it is small."]}, "run_times": {"this_property": ["Our DFT code, r²SCAN single point with electric field gradients, 2 runs (8 atoms): 10 s (1,944 k-points) and 20 s (4,096 k-points) on 16 vCPUs (AMD EPYC).", "Our DFT code, r²SCAN single point (8 atoms, 960 k-points): 26 s on 4 vCPUs (AMD EPYC).", "Together these used 9.7 vCPU-minutes."]}}